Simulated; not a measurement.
{"formula": "TiCrMnAl", "space_group": "F-43m", "property": "relaxed structure and formation energy", "method": {"name": "r²SCAN", "program": "dft", "known_error": "On magnetic metals in our tests, it missed measured formation enthalpies by 0.08 eV per atom and volumes by 2% on average. Its competing phases and elements may have used any of our builds. Put on one zero, their energies agreed within 0.13 meV per atom in nine of ten, but about one magnetic run in fifty ended in another state."}, "notes": ["A learned potential took the relaxation's first steps, and DFT finished it. No distortion of lower symmetry was looked for, except any that an order of spins or orbitals brings, so the crystal may be unstable against one.", "The hull is built from a list of measured and predicted phases of these elements, in the same method. Most of those were relaxed by a learned potential and then loosely by DFT, which in a few left the potential's cell as it was.", "In our tests the cohesive energies of 22 transition metals missed by 0.4 eV per atom on average, and a compound carries its elements' errors in proportion.", "The states at the Fermi level are averaged over about 0.1 eV.", "Our list of phases has no other structure of this formula, so none was compared.", "r²SCAN puts the magnetic metals Cr, Fe and Co too low in energy beside many of their compounds, so one that has been made can seem unstable, most of all where that element is among its competing phases. In our tests, the formation energies of CoSb, Co₂P, Zr₂Co, HfCo₂, FeGe, FeSi and Cr₃Si lay about 0.1 to 0.2 eV per atom above measured ones, but those of Pt's alloys with Cr or Fe (CrPt₃, FePt, FePt₃ and Fe₃Pt) lay about as far below.", "r²SCAN can give a metal moments that are too large, or that the real one lacks, and can choose the wrong order."], "caution": "Some of these results are doubtful; see the notes after them.", "structure": {"cell": {"a": 6.049}, "sites": [["Ti", "4a", 0, 0, 0], ["Cr", "4c", 0.25, 0.25, 0.25], ["Mn", "4d", 0.75, 0.75, 0.75], ["Al", "4b", 0.5, 0.5, 0.5]], "relaxed_in": "r²SCAN", "before_relaxation": {"source": "a calculated one from the Open Quantum Materials Database", "space_group": "F-43m", "cell": {"a": 5.985}, "sites": [["Ti", "4a", 0, 0, 0], ["Cr", "4c", 0.25, 0.25, 0.25], ["Mn", "4d", 0.75, 0.75, 0.75], ["Al", "4b", 0.5, 0.5, 0.5]]}}, "values": {"formation_energy_eV_per_atom": -0.198, "energy_above_hull_meV_per_atom": 75, "cohesive_energy_eV_per_atom": 3.95, "band_gap_eV": 0.0, "states_at_fermi_level_per_eV_per_atom": 0.44, "unenhanced_sommerfeld_coefficient_mJ_per_K2_per_mol_of_atoms": 1.04, "density_g_per_cm3": 5.45, "volume_Å3_per_atom": 13.84, "magnetic_order": "ferrimagnetic", "kind_of_order_is_decided_in_this_method": false, "net_moment_μB_per_formula_unit": 2.49, "dimensions_of_bonding": 3, "is_polar": false, "nearest_neighbours_Å": {"Cr–Al": 2.62, "Ti–Cr": 2.62, "Ti–Mn": 2.62}, "neighbours": {"Ti": "4 Mn at 2.62 Å, 4 Cr at 2.62 Å and 6 Al at 3.02 Å", "Cr": "4 Ti at 2.62 Å, 4 Al at 2.62 Å and 6 Mn at 3.02 Å", "Mn": "4 Ti at 2.62 Å, 4 Al at 2.62 Å and 6 Cr at 3.02 Å", "Al": "4 Cr at 2.62 Å, 4 Mn at 2.62 Å and 6 Ti at 3.02 Å"}, "lowest_mixture_of_other_formulas": [{"formula": "Ti2MnAl", "space_group": "F-43m", "share_of_atoms": 0.385, "formation_energy_eV_per_atom": -0.368, "structure_is_from": "the Materials Project"}, {"formula": "Ti3Mn8Al5", "space_group": "I4/mmm", "share_of_atoms": 0.308, "formation_energy_eV_per_atom": -0.321, "structure_is_from": "our own calculations"}, {"formula": "Cr4Al", "space_group": "I4/m", "share_of_atoms": 0.288, "formation_energy_eV_per_atom": -0.113, "structure_is_from": "Alexandria"}, {"formula": "Cr", "share_of_atoms": 0.019}], "energy_above_that_mixture_meV_per_atom": 75}, "notes_on_the_results": {"notes": ["The formation energy is relative to ω-Ti (lower in r²SCAN than its usual form), antiferromagnetic bcc Cr, antiferromagnetic δ-Mn (lower in r²SCAN than its usual form) and fcc Al.", "The magnetic order is undecided, since the lowest states are too close to rank with confidence.", "In its magnetic order, a distortion shifts atoms by up to 0.05 Å, which is averaged out in the structure that is given."]}, "run_times": {"relaxation_and_ground_state": ["The learned potential PET-OMat, first guess at the structure, which DFT may not use (4 atoms): 10 s on 4 vCPUs (AMD EPYC).", "r²SCAN single point, 5 runs (4 atoms, spin-polarised): from 10 s (9×9×9 k-mesh, light settings) to 15 s (1,024 k-points, light settings) on 4 vCPUs (AMD EPYC), summing to 63 s.", "r²SCAN relaxation, 2 runs (4 atoms, 9×9×9 k-mesh, spin-polarised): 10 s (4 steps) and 13 s (6 steps) on 4 vCPUs (AMD EPYC).", "r²SCAN relaxation, 5 runs (spin-polarised): from 10 s (8 atoms, 392 k-points, 5 steps) to 26 s (16 atoms, 256 k-points, 5 steps) on 16 vCPUs (AMD EPYC), summing to 72 s.", "r²SCAN single point, 14 runs: from 5 s (4 atoms, 9×9×9 k-mesh, light settings) to 24 s (16 atoms, 256 k-points, spin-polarised, light settings) on 4 vCPUs (AMD EPYC), summing to 3.3 min.", "r²SCAN single point, 5 runs (spin-polarised): from 10 s (8 atoms, 864 k-points) to 26 s (16 atoms, 1,024 k-points) on 16 vCPUs (AMD EPYC), summing to 79 s.", "r²SCAN single point with band energies, 2 runs (16 atoms, 1,024 k-points, spin-polarised): 37 s (bands at 20 k-points) and 43 s (bands at 72 k-points) on 16 vCPUs (AMD EPYC).", "Together these used 81 vCPU-minutes."]}}